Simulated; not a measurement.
{"formula": "Mo2MnB2", "space_group": "P4/mbm", "property": "magnetic moments under pressure", "method": {"name": "r²SCAN, from cells of slightly less and more volume with the shape and atoms relaxed, at 0 K", "program": "dft", "known_error": "In our tests of r²SCAN on three strongly magnetic metals, the net moment's fall with pressure was within 12% of the measured one in two of them, but three times too small in YFe₂, and in 29 crystals whose d ln m/d ln V was 1 or more, another meta-GGA found no magnetic order in half, and typically differed by a factor of two in the rest."}, "notes": ["The remaining notes are on the crystal's structure and ground state.", "r²SCAN can give a metal moments that are too large, or that the real one lacks, and can choose the wrong order."], "caution": "The crystal's structure or ground state is in some doubt; see the notes after the results.", "structure": {"cell": {"a": 5.81, "c": 3.158}, "sites": [["Mo", "4g", 0.1775, 0.6775, 0], ["Mn", "2b", 0, 0, 0.5], ["B", "4h", 0.3878, 0.8878, 0.5]], "relaxed_in": "r²SCAN", "starting_structure": "a calculated one from the Materials Project"}, "values": {"log_moment_slope_with_log_volume": 1.62, "hydrostatic_bulk_modulus_GPa": 274}, "ground_state": {"method": "r²SCAN", "program": "dft", "energy_above_hull_meV_per_atom": 0, "magnetic_order": "antiferromagnetic"}, "notes_on_the_results": {"notes": ["With 2% less and more volume (steps of 0.02 in ln V), and the shape and atoms relaxed, in the same magnetic order, the pressure changes by +5.72 and −5.24 GPa, which is a bulk modulus of 274 GPa. Each 1% of volume changes a by 0.35% and c by 0.30%.", "The integral of the spin density's size, which is 0.69 μB per atom, changes by −3.28% when squeezed and by +3.22% when stretched, so d ln m/d ln V is 1.62.", "The remaining notes are on the crystal's structure and ground state.", "Learned potentials relaxed some other structures of this formula and put them higher, and DFT didn't calculate them, so one may still be lower.", "In its magnetic order, a distortion strains the crystal by up to 0.2%, which is averaged out in the structure that is given."]}, "run_times": {"this_property": ["r²SCAN relaxation in a fixed cell, 6 runs (20 atoms, 400 k-points, spin-polarised): from 34 s (2 steps) to 54 s (3 steps) on 16 vCPUs (AMD EPYC), summing to 4.5 min."]}}